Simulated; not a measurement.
{"step": "AlH(N(CH3)3)* → AlH* + N(CH3)3*", "face": "RhAl(110)", "about": "Part of a network of reactions for the thermal atomic layer deposition of RhAl on itself. The slab was cut from the crystal at rev-vdW-DF2's lattice (a = 2.990 Å), and is 6.4 Å thick, with its lowest 50% of atoms held and Al and Rh outermost. In rev-vdW-DF2 it had the lowest surface energy of 8 endings of 5 low-index faces that aren't polar, each in its smallest cell, at chemical potentials midway between those of the film's equilibria with its two neighbouring solids. In rev-vdW-DF2's tests of this slab with Cl, CO and an adatom, a finer k-mesh than the energies' moved an energy of adsorption by up to 0.04 eV (2.3%), a wider cell (where the site was the same) by 0.009 eV (0.5%), and more held layers by 0.06 eV (3.7%), where the percentages are of those energies' mean size.", "method": "Plane-wave PAW DFT in our DFT code. rev-vdW-DF2 made the structures and vibrations, from starts that learned potentials proposed, and r²SCAN+rVV10, optB88-vdW and RPBE are single points on those structures. optB88-vdW is close kin to rev-vdW-DF2, so their agreement shows little, and RPBE has no dispersion, so it binds large fragments too weakly. A star marks what is adsorbed. Each fragment is alone in its cell on a clean face, where a film that grows is crowded and rough. Energies are electronic, with no zero-point energy unless they say so. The slab is Al32Rh32, with its lowest 32 atoms held, in a cell of 1.01 nm² by 27.5 Å, with a dipole correction. Its k-mesh is 2×2 shifted for structures and 3×3 for energies, which are extrapolated from a Gaussian smearing of 0.2 eV. Each energy had a search for lower electronic states. rev-vdW-DF2's also tested for a magnet, and the other methods have spin only where it found one. Wavenumbers are with the slab held still, so by the reduced mass the stretch of a bond to one of its atoms is too low, by up to about half where that atom is much the lighter. Reactants and products are each at their lowest found, and apart, from runs that aren't among those timed here. Atoms count as bonded within 1.22 times the sum of their covalent radii plus 0.1 Å, and hollows of different stacking aren't told apart.", "search": "The learned potential PET-MAD began 18 scans and 40 guesses with the bonds half made, and refined the lowest, which it also tried at 24 other places. Another learned potential climbed from 32 copies of the lowest tops. DFT tried 3 of the lowest paths, and a lower one may exist. Moves between sites and conformers are taken to be faster than the step. One calculator jumped between all these structures, which is the likely cause of any warning on its trajectory's energy.", "known_errors": ["Against 15 barriers of small molecules on Ru, Rh, Ir and NiAl, derived from measurements (three are those of functionals that match molecular beams, one of them RPBE), the mean absolute error was 0.41 eV (46% of the mean size) in rev-vdW-DF2, 0.50 (55%) in r²SCAN+rVV10, 0.35 (39%) in optB88-vdW and 0.16 (18%) in RPBE. On average rev-vdW-DF2 put the 7 from the gas 0.56 eV (77%) too low, the 5 splittings on the surface 0.29 eV (31%) too low and the 3 recombinations 0.28 eV (22%) too high. In rev-vdW-DF2, 29 differences between them of over 0.2 eV (0.87 on average) were 58% off, and 86% had the right sign. So rev-vdW-DF2 missed our pass mark (0.2 eV and 25%, with differences under 50% off and 85% right in sign). RPBE met it. Trends between faces are barely tested. No measured case had a halogen, a precursor or a large ligand, or was on Mo or a silicide.", "In all 26 whole reactions that were checked against tabulated enthalpies (of metal halides, carbonyls and RuO₄), all four methods put the way from the gaseous precursor to the film too far uphill, by a mean 1.6 to 1.9 eV a molecule (47% to 57% of the mean size). Their spread doesn't show this error, and how it's shared among the steps is unknown.", "A random 162 steps were searched again on PET-MAD alone, about three times as hard and from another seed. In rev-vdW-DF2 its top was over 0.1 eV lower (about 14% of a typical barrier) in 24, and that much higher in 11. Only 10 of the lower ones were converged saddles that lead to the products, and those were at most 0.5 eV lower.", "As a test of the program alone, VASP made r²SCAN+rVV10 single points on the same structures for 1099 steps of smaller fragments without spin. Its barriers differed from our DFT code's by a mean 0.004 eV (0.6% of their mean size), and by at most 0.03."], "outcome": "The top is a saddle that was converged on DFT's forces, with a negative curvature along its mode. DFT relaxations from its two sides gave the structures before and after it. Those could stop at 0.05 eV/Å, so either may be a shelf and no true minimum.", "top_above_the_reactants_eV": {"rev-vdW-DF2": 1.18, "r²SCAN+rVV10": 1.43, "optB88-vdW": 1.14, "RPBE": 1.15, "range": "0.29 eV, 24% of their mean size (0.29 eV without RPBE)"}, "reaction_energy_eV": {"rev-vdW-DF2": 0.27, "r²SCAN+rVV10": 0.45, "optB88-vdW": 0.14, "RPBE": 0.44, "range": "0.31 eV, 95% of their mean size (0.31 eV without RPBE)", "signs": "agree"}, "rates": {"about": "By transition-state theory, at kT/h over the highest in free energy of the top and the two sides, with no tunnelling, diffusion or count of equivalent paths. Where two fragments meet, a constant is per site, and is to be multiplied by both coverages. The adsorbate's atoms vibrate harmonically on a rigid slab, with imaginary modes and those under 50 cm⁻¹ raised to that, which understates the entropy of what is loosely bound.", "°C": [200, 300, 400], "forward": {"rev-vdW-DF2_zero_point_change_to_the_top_eV": -0.1, "rev-vdW-DF2_prefactor_over_the_top_at_300_°C_per_s": "7.7e+13", "log10_rate_constant_per_s": {"rev-vdW-DF2": [2.3, 4.4, 5.9], "r²SCAN+rVV10": [-0.4, 2.2, 4.0], "optB88-vdW": [2.8, 4.8, 6.2], "RPBE": [2.6, 4.7, 6.1], "range": [3.2, 2.6, 2.2], "range_without_RPBE": [3.2, 2.6, 2.2]}}, "backward": {"rev-vdW-DF2_zero_point_change_to_the_top_eV": -0.08, "rev-vdW-DF2_prefactor_over_the_top_at_300_°C_per_s": "9.7e+13", "log10_rate_constant_per_s": {"rev-vdW-DF2": [5.0, 6.6, 7.8], "r²SCAN+rVV10": [4.3, 6.1, 7.3], "optB88-vdW": [4.2, 5.9, 7.2], "RPBE": [7.1, 8.4, 9.3], "range": [2.9, 2.5, 2.1], "range_without_RPBE": [0.8, 0.7, 0.6]}}}, "in_rev-vdW-DF2": {"apart": {"AlH(N(CH3)3)*": "Al to 2 Al and 2 Rh; H to 1 Rh", "AlH*": "Al to 2 Al and 2 Rh", "N(CH3)3*": "N to 1 Al"}, "along_the_path": {"before": {"eV_against_the_top_on_the_structures_mesh": -1.16, "parting_Al1–N6_Å": 2.03, "bonded": "Al to 2 Al and 2 Rh; H to 1 Rh"}, "top": {"eV_against_the_top_on_the_structures_mesh": 0.0, "parting_Al1–N6_Å": 3.64, "bonded": "Al to 2 Al and 2 Rh; H to 1 Rh"}, "after": {"eV_against_the_top_on_the_structures_mesh": -0.69, "parting_Al1–N6_Å": 4.17, "bonded": "Al to 2 Al and 2 Rh; N to 1 Al; H to 1 Al and 2 Rh"}}, "at_the_top": {"bonds_to_the_slab_Å": {"Al1–Rh(s)": [2.37, 2.45], "Al1–Al(s)": [2.89, 2.92], "H15–Rh(s)": [1.66]}, "own_bonds_Å": {"C2–N6": 1.46, "N6–C7": 1.46, "N6–C11": 1.45, "Al1–H15": 2.02}, "bader_charge_e": 0.77, "bader_charges_e": {"Al1": 1.11, "C2": 0.33, "N6": -0.97, "C7": 0.32, "C11": 0.33}, "work_function_eV": {"clean": 5.05, "with_it": 4.26}, "d_band_centre_of_the_bonded_atoms_when_clean_eV": -1.61, "largest_move_of_a_slab_atom_Å": 0.15, "wavenumbers_cm-1": "52i 34 52 54 78 83 96 128 200 265 276 278 291 372 414 419 464 817 1021 1026 1033 1078 1082 1164 1251 1255 1385 1387 1416 1421 1424 1429 1441 1450 1454 1658 2813 2813 2826 2924 2947 2953 2985 2994 2997", "structure_Å": "Al1 0.00 0.00 1.80; C2 2.17 -3.17 3.63; H3 2.48 -3.59 4.62; H4 2.58 -2.15 3.54; H5 2.61 -3.78 2.83; N6 0.72 -3.14 3.49; C7 0.16 -4.49 3.56; H8 0.35 -4.96 4.55; H9 -0.92 -4.46 3.39; H10 0.62 -5.12 2.79; C11 0.10 -2.28 4.49; H12 0.51 -1.26 4.42; H13 0.28 -2.65 5.53; H14 -0.99 -2.24 4.33; H15 -1.06 -1.70 1.56; Al(s) -1.86 1.26 -0.08; Al(s) 1.75 -1.30 -0.09; Rh(s) -0.97 -1.28 -0.05; Rh(s) 0.80 1.18 -0.09"}}, "notes": ["Past the top further bonds part, to give Al* + N(CH3)3* + H*, so the path doesn't end at the equation's products, and any backward rate follows only from detailed balance."], "run_times": ["a search for a fragment's poses with the learned potential PET-MAD (79 atoms): 452 s on 16 vCPUs (AMD EPYC).", "a search for a step's saddles with the learned potential PET-MAD (79 atoms): 887 s on 16 vCPUs (AMD EPYC).", "rev-vdW-DF2 search for a saddle and its ends in our DFT code, with the learned potential PET-MAD choosing the steps, 2 runs (79 atoms): 594 to 1,794 s each on 16 vCPUs (AMD EPYC, Intel Xeon).", "rev-vdW-DF2 relaxation of a slab in our DFT code (64 atoms): 21 s on 16 vCPUs (AMD EPYC).", "rev-vdW-DF2 single point on a slab in our DFT code, with a search for lower electronic states, 3 runs (64 to 79 atoms): 18 to 220 s each on 16 vCPUs (AMD EPYC, Intel Xeon).", "r²SCAN+rVV10 single point on a slab in our DFT code, with a search for lower electronic states, 2 runs (64 to 79 atoms): 151 to 159 s each on 16 vCPUs (Intel Xeon).", "optB88-vdW single point on a slab in our DFT code, with a search for lower electronic states, 2 runs (64 to 79 atoms): 44 to 96 s each on 16 vCPUs (Intel Xeon).", "RPBE single point on a slab in our DFT code, with a search for lower electronic states, 2 runs (64 to 79 atoms): 24 to 25 s each on 16 vCPUs (AMD EPYC).", "searches for saddles and their ends with a learned potential, and not DFT (79 atoms): 24 s on one shared H100.", "rev-vdW-DF2 force constants of an adsorbate by finite differences in our DFT code, 3 runs (79 atoms): 360 to 1,062 s each on 16 vCPUs (AMD EPYC, Intel Xeon)."]}